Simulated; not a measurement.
{"material": "amorphous Hf₅₇Zr₃₇Sc₆ oxide", "family": "amorphous high-κ oxides", "design": {"base": "Hf", "second": "Zr", "second_percent": 37, "third": "Sc", "third_percent": 6, "fourth": null, "fourth_percent": 0, "nitrogen": 0}, "nominal_atomic_percent": {"Hf": 19.19, "O": 66.33, "Sc": 2.02, "Zr": 12.46}, "method": "One cell of this glass, which learned potentials quenched from the melt and DFT then relaxed. One cell's values scatter about the glass's. Springs kept the hot anions from pairing. So fast a quench leaves more disorder than a real glass has, and the composition may really crystallise or unmix. VASP then calculated the cells in r²SCAN+rVV10 at one k-point, without spin. A cell counts as relaxed if no force is over 0.15 eV/Å. A learned potential proposes how the ions follow a strain or a field, and directions in which it slides are pinned. That can leave one cell's modulus a fifth too high. The moduli are Voigt's averages, an upper bound. Neighbours are counted within 1.32 times the cation's usual distance to its three nearest anions, and their means are over the cations. The mean bond length averages each kind of bond's median. The formation energy is from the elements' crystals and molecules, whose runs had their own cutoff and k-meshes, with no correction. The electrons' responses are plain r²SCAN's. The spectrum is of independent electrons on a finer mesh, with the empty bands raised by HSE06's shift. Tauc's line is fitted where α is 30,000 to 200,000 per cm, and no gap is given where it ends well below the cells' lowest transitions. The index is at 633 nm, from ε∞ in a finite field, with that spectrum's dispersion.", "check_against_measurements": {"summary": "Against measurements on dense films and bulk glasses of oxides and oxynitrides, this method's mean error, and its root-mean-square error in a change, were: density 1% low and 5% (45 cases); Young's modulus 18% low and 21% (29 cases); index 1% high and 3% (34 cases); dielectric constant κ 3% low and 37% (76 cases); Tauc gap 13% low and 23% (31 cases, and 1 with no value). Over amorphous materials of all sorts, they were 1% high and 2% for 50 bond lengths, and 1% high and 13% for 53 coordination numbers. No formation energy or thermal conductivity was compared.", "properties": {"density": {"bar": "met", "least_change_taken_as_resolved": "12%"}, "Young's modulus": {"bar": "missed, with an error in a change of 21% (23% among films), against a bar of 11% and 64% for predicting no change", "least_change_taken_as_resolved": "26%"}, "refractive index": {"bar": "missed, with an error in a change of 4.1% among films, against a bar of 3.5% and 19% for predicting no change", "least_change_taken_as_resolved": "7%"}, "dielectric constant κ": {"bar": "missed, with an error in a change of 37% (45% among films), against a bar of 15% and 90% for predicting no change", "least_change_taken_as_resolved": "57%"}, "Tauc gap": {"bar": "missed, with an error in a change of 23%, against a bar of 9% and 39% for predicting no change", "least_change_taken_as_resolved": "26%"}, "mean bond length": {"bar": "missed, with an error in a change of 2.7% among films, against a bar of 2% and 22% for predicting no change", "least_change_taken_as_resolved": "4%"}, "mean coordination number": {"bar": "missed, with an error in a change of 13% (15% among films), against a bar of 10% and 69% for predicting no change", "least_change_taken_as_resolved": "17%"}}}, "known_limit": "In the comparison with measurements, five of nine films with much La or Zr had a calculated κ of 1.6 to 1.8 times the measured one, though two of LaLuO₃ had a third too little. So a rise in κ that comes from adding either may not be real.", "atoms_in_the_cell": {"Hf": 19, "O": 65, "Sc": 2, "Zr": 12}, "density_g_per_cm3": 7.811, "youngs_modulus_gpa": 153.381, "mean_coordination": 6.545, "mean_bond_length_angstrom": 2.124, "formation_energy_ev_per_atom": -3.718, "static_dielectric_constant": 20.4, "refractive_index": 2.137, "tauc_gap_ev": 5.305, "bulk_modulus_gpa": 147.69, "shear_modulus_gpa": 57.796, "electronic_dielectric_constant": 4.424, "hse06_gap_between_levels_at_gamma_ev": 5.162, "failures": [], "structure_from_the_learned_potential": {"cubic_cell_side_angstrom": 10.613, "positions_angstrom": {"Hf": [[7.32, 3.055, 7.544], [6.185, 8.719, 3.745], [1.986, 5.517, 8.896], [7.272, 6.232, 1.066], [8.622, 0.825, 4.804], [2.144, 8.786, 0.944], [8.629, 8.115, 6.404], [0.028, 6.031, 0.964], [6.956, 10.486, 8.095], [5.116, 0.944, 5.18], [7.474, 0.965, 0.448], [10.464, 3.351, 6.471], [10.027, 2.62, 9.648], [4.067, 10.058, 9.353], [1.341, 9.58, 4.59], [9.532, 8.996, 10.327], [1.212, 8.704, 8.293], [4.169, 5.961, 0.641], [2.864, 3.222, 4.477]], "O": [[5.035, 10.253, 3.229], [3.408, 4.515, 2.335], [6.175, 1.402, 6.997], [2.993, 9.689, 7.567], [10.3, 7.985, 4.765], [1.904, 2.199, 2.888], [9.885, 6.611, 6.916], [3.269, 1.214, 8.738], [4.558, 4.658, 4.582], [2.994, 0.057, 5.031], [2.091, 7.135, 7.269], [8.956, 7.052, 0.018], [5.672, 0.826, 9.74], [1.258, 2.319, 5.499], [10.061, 4.755, 5.027], [5.556, 5.945, 2.319], [7.958, 9.614, 4.085], [8.057, 1.736, 9.049], [0.266, 8.054, 1.552], [4.445, 2.215, 3.602], [0.262, 4.375, 2.085], [2.333, 7.756, 4.772], [5.049, 6.644, 6.89], [0.522, 1.973, 8.017], [2.021, 5.121, 4.54], [3.926, 5.848, 9.171], [0.523, 6.919, 9.406], [1.878, 10.08, 2.538], [7.651, 4.365, 1.69], [9.187, 6.333, 2.504], [0.835, 10.01, 6.514], [6.288, 1.93, 1.634], [2.025, 5.704, 0.485], [9.044, 2.088, 0.749], [7.551, 5.222, 9.711], [4.865, 7.407, 4.539], [9.218, 3.916, 8.077], [7.085, 4.925, 6.891], [3.713, 2.254, 6.112], [6.845, 1.411, 4.395], [8.254, 10.132, 6.603], [9.104, 10.178, 1.427], [5.152, 4.195, 0.457], [7.143, 4.267, 4.104], [3.587, 2.137, 0.924], [3.718, 10.086, 0.74], [5.6, 3.715, 8.474], [8.748, 2.284, 6.203], [5.564, 9.598, 5.68], [3.303, 7.414, 1.937], [7.626, 7.273, 7.966], [7.311, 8.093, 2.138], [10.286, 10.44, 3.791], [2.581, 3.668, 9.66], [2.88, 8.338, 9.707], [9.79, 8.836, 8.33], [1.167, 4.749, 7.204], [0.818, 1.973, 0.397], [9.397, 2.245, 3.464], [7.45, 7.314, 4.995], [5.437, 9.157, 8.201], [7.77, 9.846, 9.867], [0.81, 9.727, 10.134], [10.459, 4.592, 10.06], [5.778, 6.949, 10.464]], "Sc": [[6.223, 5.673, 5.28], [10.477, 1.19, 2.097]], "Zr": [[4.178, 8.312, 6.424], [1.974, 3.489, 1.112], [5.944, 5.883, 8.574], [3.527, 0.743, 2.364], [9.217, 8.482, 2.952], [3.52, 6.218, 3.634], [9.161, 5.965, 8.726], [2.176, 1.068, 6.965], [9.02, 4.257, 3.297], [4.415, 2.691, 9.732], [0.87, 6.35, 5.674], [5.75, 3.708, 2.531]]}}, "structure_relaxed_by_dft": {"cubic_cell_side_angstrom": 10.609, "positions_angstrom": {"Hf": [[7.316, 3.049, 7.555], [6.189, 8.724, 3.751], [1.984, 5.514, 8.89], [7.258, 6.234, 1.064], [8.62, 0.821, 4.81], [2.141, 8.794, 0.948], [8.641, 8.113, 6.388], [0.024, 6.026, 0.956], [6.948, 10.466, 8.087], [5.112, 0.946, 5.189], [7.485, 0.958, 0.44], [10.45, 3.354, 6.462], [10.018, 2.622, 9.641], [4.065, 10.047, 9.347], [1.344, 9.578, 4.594], [9.534, 8.99, 10.314], [1.217, 8.693, 8.291], [4.158, 5.969, 0.633], [2.858, 3.226, 4.472]], "O": [[5.037, 10.247, 3.221], [3.408, 4.509, 2.334], [6.168, 1.399, 7.001], [2.986, 9.687, 7.571], [10.318, 7.98, 4.748], [1.897, 2.192, 2.889], [9.9, 6.618, 6.914], [3.273, 1.214, 8.741], [4.537, 4.662, 4.596], [3.002, 0.061, 5.028], [2.11, 7.122, 7.286], [8.945, 7.054, 0.02], [5.674, 0.805, 9.728], [1.252, 2.323, 5.499], [10.05, 4.76, 5.027], [5.54, 5.952, 2.316], [7.967, 9.599, 4.096], [8.054, 1.743, 9.054], [0.261, 8.053, 1.534], [4.445, 2.22, 3.607], [0.252, 4.363, 2.073], [2.354, 7.761, 4.805], [5.05, 6.642, 6.885], [0.518, 1.976, 8.019], [2.004, 5.119, 4.515], [3.924, 5.845, 9.161], [0.512, 6.918, 9.407], [1.882, 10.065, 2.553], [7.648, 4.37, 1.686], [9.184, 6.331, 2.501], [0.833, 9.999, 6.513], [6.273, 1.934, 1.6], [2.018, 5.691, 0.472], [9.046, 2.095, 0.756], [7.548, 5.228, 9.716], [4.879, 7.4, 4.532], [9.211, 3.921, 8.074], [7.085, 4.921, 6.895], [3.706, 2.26, 6.114], [6.839, 1.395, 4.389], [8.255, 10.129, 6.597], [9.105, 10.175, 1.422], [5.148, 4.215, 0.456], [7.124, 4.258, 4.096], [3.597, 2.147, 0.935], [3.709, 10.095, 0.738], [5.608, 3.713, 8.495], [8.737, 2.279, 6.21], [5.556, 9.593, 5.671], [3.265, 7.398, 1.938], [7.629, 7.281, 7.944], [7.307, 8.09, 2.141], [10.285, 10.446, 3.798], [2.595, 3.669, 9.657], [2.885, 8.32, 9.712], [9.781, 8.821, 8.317], [1.167, 4.743, 7.198], [0.819, 1.966, 0.393], [9.386, 2.247, 3.471], [7.455, 7.306, 4.986], [5.43, 9.145, 8.187], [7.78, 9.848, 9.849], [0.818, 9.715, 10.116], [10.468, 4.59, 10.05], [5.773, 6.956, 10.455]], "Sc": [[6.224, 5.665, 5.274], [10.476, 1.203, 2.109]], "Zr": [[4.16, 8.296, 6.413], [1.97, 3.485, 1.103], [5.932, 5.878, 8.571], [3.531, 0.742, 2.371], [9.217, 8.473, 2.949], [3.522, 6.216, 3.634], [9.152, 5.974, 8.717], [2.169, 1.078, 6.972], [9.012, 4.262, 3.29], [4.426, 2.672, 9.746], [0.88, 6.338, 5.677], [5.733, 3.699, 2.52]]}}, "run_times": ["melt and quench on the learned potential PET-MAD-S 1.6 (with VASP's single points, to correct its pressure), 6 runs (98 to 101 atoms): 8,132 to 14,380 s each on 4 vCPUs (AMD EPYC).", "r²SCAN+rVV10 relaxation in VASP, 6 runs (98 to 101 atoms): 309 to 1,161 s each on 16 vCPUs (AMD EPYC, Intel Xeon).", "r²SCAN response to a field in VASP, 4 runs (98 to 101 atoms): 1,836 to 2,621 s each on 16 vCPUs (AMD EPYC).", "r²SCAN+rVV10 force constants in VASP, 4 runs (98 to 101 atoms): 528 to 753 s each on 16 vCPUs (AMD EPYC, Intel Xeon).", "r²SCAN+rVV10 elastic constants in VASP, 6 runs (98 to 101 atoms): 804 to 3,508 s each on 16 vCPUs (AMD EPYC, Intel Xeon).", "HSE06 levels in VASP, 4 runs (98 to 101 atoms): 198 to 894 s each on 16 vCPUs (AMD EPYC, Intel Xeon).", "r²SCAN optical spectrum in VASP, 4 runs (98 to 101 atoms): 954 to 1,308 s each on 16 vCPUs (AMD EPYC)."]}